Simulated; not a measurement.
{"formula": "Rb2NaUSe4", "space_group": "P2/m", "property": "orbital make-up of the electronic states", "method": {"name": "r²SCAN+rVV10, with Löwdin's projections of the states", "program": "our DFT code", "known_error": "In our tests on 61 crystals, our DFT code and VASP agreed within 0.05 eV on a centre and 1 point on a share nine times in ten, but another choice of orbitals often changes a share by 10 to 60% of itself, and typically moves a centre by 0.1 eV, or by 0.3 for an early metal's d and 0.7 for a metal's p."}, "notes": ["Our DFT code projects the states on free atoms' orbitals, made orthogonal by Löwdin's method, and our own script averages over energy, so counts and shares are approximate.", "A shell's centre is the mean energy of the middle 80% of its filled states, over all its element's atoms, and its marks are the means around their 10% and 90% points. Its count includes its share of the bonds, so a formally empty shell has one too.", "Energies are from the valence-band top, and states are counted down to −12 eV, or −17 for Rb 4p, U 6d and Se 4p. A shell may have gaps between its marks, so its centre is a mean and needn't be a level. Weight in a distant band can pull a mark far out, and the centre too.", "In reality the 5f states of U are much changed by spin–orbit coupling and by correlation, which are left out, so their figures are only a rough guide.", "The shares of the highest filled and the lowest empty state are means over any states that are degenerate with them. Those within 0.3 eV can differ, since a flatter band nearby can outweigh that state.", "The rest of the states lies in shells that aren't named, such as most elements' outer s, or in no orbital, as between the atoms. Most metals' empty p shells aren't projected on, so their neighbours' counts and shares take in part of that weight.", "The d shell of U is wide enough to take in part of the neighbours' states, so its weight in the filled states can be too high.", "These states are calculated without spin–orbit coupling, which would split Rb 4p and Se 4p.", "The remaining notes are on the crystal's structure and ground state.", "A partly filled 5f shell has several states in r²SCAN, and a calculation can end in one that is up to 0.1 eV per atom above the lowest, with another gap and another ranking of the magnetic orders.", "The ground state's moments on uranium are the spins alone, without the orbital moments that spin–orbit coupling brings. The real moments on uranium, and their order, may be quite different, or they may vanish.", "r²SCAN puts the filled 5f levels of uranium too high and the empty ones too low, so the real gap may be much wider than r²SCAN's.", "With spin–orbit coupling a gap in r²SCAN+rVV10 is usually too narrow, so it needn't be nearer the real one than the gap without.", "r²SCAN+rVV10 can choose the wrong magnetic order, or give one to a crystal that really has none."], "values": {"filled_shells": {"Rb 4p": {"electrons_per_atom": 6.0, "centre_eV": -10.63, "lower_mark_eV": -11.3, "upper_mark_eV": -10.0}, "U 6d": {"electrons_per_atom": 2.6, "centre_eV": null, "lower_mark_eV": null, "upper_mark_eV": -1.3}, "U 5f": {"electrons_per_atom": 2.8, "centre_eV": -0.67, "lower_mark_eV": -1.6, "upper_mark_eV": -0.2}, "Se 4p": {"electrons_per_atom": 4.7, "centre_eV": -1.43, "lower_mark_eV": -2.6, "upper_mark_eV": -0.4}}, "shares_within_0.3_eV_of_the_valence_band_top_percent": {"Se 4p": 55, "U 5f": 43, "U 6d": 1, "the rest": 1}, "shares_within_0.3_eV_of_the_conduction_band_bottom_percent": {"U 5f": 82, "Se 4p": 13, "U 6d": 2, "the rest": 3}, "shares_of_the_highest_filled_state_percent": {"Se 4p": 97, "U 6d": 1, "the rest": 3}, "shares_of_the_lowest_empty_state_percent": {"U 5f": 82, "Se 4p": 8, "U 6d": 7, "the rest": 3}}, "structure": {"cell": {"a": 7.338, "b": 4.305, "c": 8.144, "beta": 107.28}, "sites": [["Rb", "1a", 0, 0, 0], ["Rb", "1e", 0.5, 0.5, 0], ["Na", "1f", 0, 0.5, 0.5], ["U", "1g", 0.5, 0, 0.5], ["Se", "2m", 0.2646, 0, 0.6952], ["Se", "2n", 0.287, 0.5, 0.3072]], "relaxed_in": "r²SCAN+rVV10", "starting_structure": "a calculated one from the Alexandria database"}, "ground_state": {"method": "r²SCAN+rVV10", "program": "our DFT code", "energy_above_hull_meV_per_atom": 16, "magnetic_order": "antiferromagnetic"}, "notes_on_the_results": {"notes": ["Part of U 6d lies far down, among the s bands, which pull its lower mark down to −11.8 eV, and can pull its centre too, which comes out at −3.51 eV, so neither is given as a value.", "The highest energy at which Rb 4p holds most of the states is −9.75 eV, and the next band begins 6.50 eV above that."]}, "run_times": {"this_property": ["Our DFT code, r²SCAN+rVV10 single point with density of states (16 atoms, 4×4×4 k-mesh, 8×8×8 k-mesh for the density of states, spin-polarised): 1.9 min on 16 vCPUs (Intel Xeon)."]}}